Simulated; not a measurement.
{"formula": "Tl3Cd2MnF9", "space_group": "P-3m1", "property": "electric field gradients and quadrupole couplings", "method": {"name": "r²SCAN+U (U = 1.7 eV on Mn)", "program": "dft", "known_error": "In our tests on 74 crystals, none a known magnet or with a U, 83 quadrupole couplings lay typically 10% from the measured ones, but small ones can be far off, and in four salts with nearly degenerate d orbitals Fe's Mössbauer splittings were mostly 1.6 to 3 times too large."}, "notes": ["The gradients are for atoms at rest. Vzz is the tensor's principal value of largest size. A coupling is the size of eQVzz/h, for the isotope's tabulated quadrupole moment Q (Stone, IAEA, INDC(NDS)-0833, 2021). A site's number counts its element's sites in the structure's order.", "Spin–orbit coupling is left out, which can move the gradients at and beside Tl. In our tests it moved some heavy elements' by next to nothing, and Bi's in Bi₂Se₃ by over half.", "We haven't compared a gradient at Tl1 and Tl2 with measurement, so the known error doesn't cover it.", "The gradients are those of the magnetic state, whose order, uneven filling of the orbitals or slight distortion can give a site a gradient or an asymmetry that the structure's symmetry forbids. Where it makes a site's atoms differ, the largest is given. An NQR line leaves out the hyperfine field of that order, which would split it.", "The remaining notes are on the crystal's structure and ground state.", "In our tests on five chlorides and bromides, the gap in r²SCAN with a U was up to 1.5 eV too narrow. We have tested no fluoride, whose gap may be several eV too narrow.", "With spin–orbit coupling a gap in r²SCAN+U is usually too narrow, so it needn't be nearer the real one than the gap without.", "r²SCAN+U can choose the wrong magnetic order, or give one to a crystal that really has none."], "caution": "The crystal's structure or ground state is in some doubt; see the notes after the results.", "structure": {"cell": {"a": 6.153, "c": 7.534}, "sites": [["Tl", "1a", 0, 0, 0], ["Tl", "2d", "1/3", "2/3", 0.3301], ["Cd", "2d", "1/3", "2/3", 0.8254], ["Mn", "1b", 0, 0, 0.5], ["F", "3e", 0.5, 0, 0], ["F", "6i", 0.1615, 0.8385, 0.6605]], "relaxed_in": "r²SCAN+U (U = 1.7 eV on Mn)", "starting_structure": "a calculated one from the Alexandria database"}, "values": {"sites": {"Tl1": {"Vzz_1e21_V_per_m2": -0.08, "asymmetry": 0.09}, "Tl2": {"Vzz_1e21_V_per_m2": -0.014, "asymmetry": 0.11}, "Cd": {"Vzz_1e21_V_per_m2": -0.128, "asymmetry": 0.1}, "Mn": {"Vzz_1e21_V_per_m2": 0.145, "asymmetry": 0.07, "Vzz_axis": "along c", "isotope": "55Mn", "quadrupole_coupling_size_MHz": 1.16, "highest_NQR_line_MHz": 0.346}, "F1": {"Vzz_1e21_V_per_m2": 7.16, "asymmetry": 0.01}, "F2": {"Vzz_1e21_V_per_m2": 6.54, "asymmetry": 0.01}}}, "ground_state": {"method": "r²SCAN+U", "program": "dft", "energy_above_hull_meV_per_atom": 3, "magnetic_order": "antiferromagnetic"}, "notes_on_the_results": {"notes": ["By Löwdin's projections, Mn's d orbitals hold 5.19 electrons, and dxy + dx²−y² − (dxz + dyz)/2 − dz² is 0.00, with z along the axis of Vzz. These counts move charge from anions to cations, so they compare only between sites with like neighbours, and to about 0.03 electron. A positive imbalance makes Vzz more positive, but uneven p orbitals, which aren't counted, often outweigh it.", "The remaining notes are on the crystal's structure and ground state.", "The ground state's band edges weren't searched for again with spin–orbit coupling, so its gap with that may be too wide."]}, "run_times": {"this_property": ["r²SCAN+U single point with electric field gradients (30 atoms, 72 k-points, spin-polarised): 29 s on 16 vCPUs (Intel Xeon).", "r²SCAN+U single point (30 atoms, 72 k-points, spin-polarised): 58 s on 16 vCPUs (Intel Xeon).", "Together these used 23 vCPU-minutes."]}}